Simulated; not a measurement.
{"formula": "Mg2Co3O8", "space_group": "P-1", "property": "phonon spectrum", "method": {"name": "harmonic phonons by finite displacements in r²SCAN+U", "program": "The DFT code for the forces and phonopy 4.13 for the interpolation, with our own scripts for the force constants and sums", "known_error": "In our tests of r²SCAN on magnetic insulators, mostly with a U, the highest optical frequency at Γ, without any longitudinal shift, was typically 1% from the measured one and at worst 35% (17 crystals), and the entropy, which lacks the spins' part, up to 22% too low (4)."}, "notes": ["The force constants are from frozen waves at 8 distinct wavevectors, on a superlattice that is at least 9 Å across.", "The LO–TO splitting is from Born charges and ε∞ found by perturbation theory with PBEsol+U, on the crystal as relaxed in PBEsol+U, with a U of 3.32 eV on Co, so the longitudinal modes and the highest frequency are less sure than the rest.", "The optical frequencies at Γ are without the shift of the longitudinal modes.", "On a superlattice under 10 Å across the displacements may be off by 5% or more, since it has few of the long waves on which they rest.", "The sums over the modes are given whether or not the crystal survives to each temperature, and leave out anharmonicity, thermal expansion and the spins' part.", "An instability between the calculated wavevectors could be missed, as could a weak one to a uniform strain.", "The Debye temperature is that of a Debye spectrum with the same mean frequency, and can lie far from the usual one, which rests on the sound waves.", "The dispersion's lines are in the reciprocal axes of the conventional cell, and run from Γ up to the wave that doubles the primitive cell. A point with * is interpolated, which is least sure for the lowest branches, and can make a real mode imaginary. At ζ = 0 the longitudinal modes have their shift for that direction. On a superlattice under 10 Å across, a low mode with * can be off by half or more, as one was in our test of HfVGe.", "Wavevectors q are in the reciprocal axes of the conventional cell.", "The remaining notes are on the crystal's structure and ground state.", "In our tests on oxides, the gap in r²SCAN with a U missed measured ones by 0.5 eV on average, and was about as often too wide as too narrow.", "r²SCAN+U can choose the wrong magnetic order, or give one to a crystal that really has none.", "With a U, an order of the d orbitals can distort a crystal far more than it really does."], "caution": "Some of these results are doubtful; see the notes after them.", "values": {"has_imaginary_modes": false, "highest_frequency_cm-1": 752, "optical_frequencies_at_gamma_cm-1": [229, 241, 251, 263, 272, 274, 281, 304, 311, 318, 322, 351, 365, 377, 396, 444, 463, 467, 473, 509, 513, 523, 530, 560, 563, 578, 581, 598, 608, 613, 623, 630, 648, 662, 703, 711], "highest_longitudinal_frequency_at_gamma_cm-1": 734, "frequencies_at_zone_boundary_cm-1": {"q = (0, 0, 1/2)": [65, 69, 197, 197, 234, 238, 238, 263, 268, 285, 285, 305, 346, 351, 352, 369, 396, 419, 436, 469, 470, 471, 499, 515, 518, 528, 556, 558, 563, 573, 594, 606, 622, 624, 638, 661, 695, 720, 752], "q = (0, 1/2, 0)": [126, 139, 150, 180, 207, 230, 258, 275, 278, 283, 300, 310, 324, 328, 346, 372, 383, 391, 422, 435, 464, 485, 515, 527, 528, 544, 559, 575, 575, 597, 608, 612, 620, 632, 633, 663, 679, 717, 735], "q = (0, 1/2, 1/2)": [126, 132, 148, 184, 207, 233, 251, 272, 276, 290, 296, 299, 321, 325, 357, 372, 388, 389, 424, 432, 468, 481, 519, 523, 527, 549, 559, 568, 569, 593, 606, 616, 625, 642, 656, 656, 669, 708, 712], "q = (1/2, 0, 1/2)": [133, 148, 185, 188, 197, 235, 243, 259, 268, 275, 291, 297, 314, 320, 337, 375, 390, 417, 425, 450, 462, 477, 501, 504, 517, 530, 556, 567, 570, 585, 596, 597, 628, 644, 660, 668, 688, 724, 735], "q = (1/2, 1/2, 1/2)": [137, 178, 183, 193, 215, 233, 242, 245, 262, 268, 293, 296, 324, 342, 350, 366, 370, 383, 415, 431, 455, 487, 509, 524, 537, 561, 570, 577, 577, 584, 593, 613, 623, 634, 659, 668, 676, 695, 710], "q = (1/2, 1/2, 0)": [137, 172, 188, 194, 220, 243, 250, 251, 259, 260, 297, 311, 323, 340, 348, 357, 370, 382, 413, 435, 452, 490, 509, 524, 535, 557, 566, 573, 582, 591, 593, 610, 622, 643, 643, 659, 679, 703, 732], "q = (1/2, 0, 0)": [144, 151, 153, 173, 215, 230, 241, 261, 271, 281, 289, 312, 330, 339, 342, 364, 377, 402, 416, 463, 465, 483, 505, 515, 529, 531, 557, 573, 578, 589, 596, 612, 627, 632, 636, 674, 684, 703, 713]}, "dispersion_cm-1": {"(ζ, 0, 0)": {"ζ = 0": [0, 0, 0, 229, 241, 251, 263, 274, 276, 281, 311, 311, 321, 322, 351, 368, 377, 412, 444, 464, 467, 473, 509, 513, 523, 531, 560, 563, 578, 589, 607, 609, 618, 630, 642, 662, 689, 705, 711], "ζ = 1/4*": [62, 85, 138, 219, 224, 239, 255, 259, 267, 284, 288, 301, 333, 345, 347, 356, 394, 407, 421, 464, 469, 479, 501, 516, 525, 546, 553, 566, 582, 583, 603, 607, 625, 632, 638, 667, 688, 703, 713], "ζ = 1/2": [144, 151, 153, 173, 215, 230, 241, 261, 271, 281, 289, 312, 330, 339, 342, 364, 377, 402, 416, 463, 465, 483, 505, 515, 529, 531, 557, 573, 578, 589, 596, 612, 627, 632, 636, 674, 684, 703, 713]}, "(0, ζ, 0)": {"ζ = 0": [0, 0, 0, 229, 242, 253, 263, 273, 274, 281, 311, 316, 322, 330, 353, 366, 377, 396, 444, 463, 467, 473, 509, 513, 523, 530, 563, 578, 580, 597, 605, 609, 623, 630, 636, 654, 662, 711, 726], "ζ = 1/4*": [70, 72, 129, 199, 228, 241, 262, 267, 286, 290, 297, 305, 325, 335, 356, 367, 386, 396, 414, 455, 464, 479, 512, 519, 524, 539, 566, 569, 579, 598, 604, 614, 624, 632, 634, 655, 674, 714, 730], "ζ = 1/2": [126, 139, 150, 180, 207, 230, 258, 275, 278, 283, 300, 310, 324, 328, 346, 372, 383, 391, 422, 435, 464, 485, 515, 527, 528, 544, 559, 575, 575, 597, 608, 612, 620, 632, 633, 663, 679, 717, 735]}, "(0, 0, ζ)": {"ζ = 0": [0, 0, 0, 229, 241, 255, 263, 272, 274, 281, 311, 318, 322, 338, 365, 377, 389, 418, 444, 464, 467, 473, 509, 513, 523, 530, 560, 563, 578, 581, 598, 609, 613, 624, 630, 662, 664, 711, 728], "ζ = 1/4*": [35, 48, 131, 221, 231, 242, 251, 267, 272, 281, 297, 307, 340, 346, 363, 382, 388, 413, 440, 466, 469, 472, 503, 515, 524, 524, 557, 562, 571, 582, 588, 612, 616, 622, 636, 658, 684, 715, 742], "ζ = 1/2": [65, 69, 197, 197, 234, 238, 238, 263, 268, 285, 285, 305, 346, 351, 352, 369, 396, 419, 436, 469, 470, 471, 499, 515, 518, 528, 556, 558, 563, 573, 594, 606, 622, 624, 638, 661, 695, 720, 752]}}, "density_of_states": {"bin_width_cm-1": 40, "percent_of_modes": [0, 1, 2, 3, 4, 6, 9, 8, 7, 6, 5, 5, 6, 7, 11, 8, 7, 5, 2]}, "mean_frequency_cm-1": 435, "mean_frequency_by_element_cm-1": {"Mg": 290, "Co": 364, "O": 498}, "debye_temperature_of_the_mean_frequency_K": 834, "widest_gap_cm-1": 0, "zero_point_energy_meV_per_atom": 80.9, "vibrational_free_energy_meV_per_atom": {"50 K": 81, "100 K": 80, "200 K": 75, "298 K": 65, "600 K": -1, "1000 K": -143}, "vibrational_entropy_J_per_K_mol_atoms": {"50 K": 0.4, "100 K": 2.0, "200 K": 7.6, "298 K": 13.5, "600 K": 27.7, "1000 K": 39.7}, "isochoric_heat_capacity_J_per_K_mol_atoms": {"50 K": 1.0, "100 K": 4.4, "200 K": 12.3, "298 K": 17.3, "600 K": 22.5, "1000 K": 24.0}, "isochoric_specific_heat_at_298_K_J_per_g_K": 0.635, "mean_on_site_force_constant_N_per_m": {"Mg": 130, "Co": 565, "O": 257}, "rms_displacement_along_one_axis_at_298_K_Å": {"Mg": 0.076, "Co": 0.056, "O": 0.071}, "rms_displacement_along_one_axis_at_0_K_Å": {"Mg": 0.051, "Co": 0.033, "O": 0.051}, "rms_displacement_by_axis_at_298_K_Å": {"Mg": {"a": 0.078, "b": 0.075, "c": 0.074}, "Co": {"a": 0.053, "b": 0.055, "c": 0.058}, "O": {"a": 0.07, "b": 0.069, "c": 0.072}}}, "structure": {"cell": {"a": 4.752, "b": 5.6, "c": 5.744, "alpha": 61.2, "beta": 72.34, "gamma": 89.64}, "sites": [["Mg", "2i", 0.1602, 0.7207, 0.5518], ["Co", "1a", 0, 0, 0], ["Co", "2i", 0.4954, 0.2587, 0.9977], ["O", "2i", 0.0975, 0.6644, 0.2201], ["O", "2i", 0.1007, 0.1161, 0.2225], ["O", "2i", 0.4147, 0.1, 0.79], ["O", "2i", 0.4356, 0.5967, 0.7877]], "relaxed_in": "r²SCAN+U (U = 2.3 eV on Co)", "starting_structure": "a calculated one from the Materials Project"}, "ground_state": {"method": "r²SCAN+U", "program": "dft", "energy_above_hull_meV_per_atom": 90, "magnetic_order": "antiferromagnetic"}, "notes_on_the_results": {"notes": ["The zone's boundary is listed only where a wave doubles the cell. The softest mode there has 59% of its kinetic energy on Co and 39% on O, and moves the atoms mostly along b.", "The spectrum has no gap wider than 6 cm⁻¹.", "The forces are those of its calculated antiferromagnetic order at 0 K.", "Its d or f orbitals are ordered, and how its modes split depends on which of their states the search found.", "The remaining notes are on the crystal's structure and ground state.", "The crystal's relaxation began in space group C2/m with 13 atoms in the primitive cell, and didn't keep that symmetry.", "Another structure of this formula, one from the Materials Project in space group P6_3mc, lies 12 meV per atom below the crystal."]}, "run_times": {"this_property": ["r²SCAN+U single point, 190 runs (spin-polarised): from 22 s (26 atoms, 144 k-points) to 3.8 min (52 atoms, 72 k-points) on 16 vCPUs, summing to 4.2 h.", "PBEsol+U single point, 2 runs (26 atoms, spin-polarised): 10 s (32 k-points) and 19 s (168 k-points) on 16 vCPUs (AMD EPYC).", "PBEsol+U single point (26 atoms, 32 k-points, spin-polarised): 11 s on 4 vCPUs (Intel Xeon 6975P-C).", "PBEsol+U search for the lowest filling of the orbitals (26 atoms, 12 k-points, spin-polarised, light settings): 52 s on 4 vCPUs (AMD EPYC).", "PBEsol+U relaxation (26 atoms, 32 k-points, spin-polarised, 7 steps): 28 s on 4 vCPUs (Intel Xeon 6975P-C).", "PBEsol+U single point with band energies, 3 runs (26 atoms, 168 k-points, spin-polarised): from 20 s (bands at 59 k-points) to 31 s (bands at 34 k-points) on 16 vCPUs (AMD EPYC), summing to 80 s.", "PBEsol+U DFPT permittivity and Born charges with their ground state (26 atoms, 105 k-points, 192-point k-mesh for the field's response in a reduced basis, spin-polarised): 4.2 min on 32 vCPUs (AMD EPYC).", "phonopy, phonon spectrum and thermal properties from given force constants (13 atoms): 11 s on 4 vCPUs (AMD EPYC).", "phonopy, phonon density of states from given force constants (13 atoms): 6 s on 4 vCPUs (AMD EPYC).", "phonopy, phonon dispersion from given force constants (13 atoms): 2 s on 4 vCPUs (AMD EPYC).", "Together these used 70 vCPU-hours."]}}